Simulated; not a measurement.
{"title": "Diffusion of Mo through Ta₂C, by Ta vacancies", "series": ["Guests in Ta₂C, on the Ta site", "Mo in conducting carbides, on a metal's site"], "method": "Plane-wave PAW DFT in our DFT code, in a neutral periodic cell of the ideal crystal, of fixed size, at 0 K, with no zero-point energy or spin–orbit coupling. The learned potential PET-OMat-S 1.0 proposed starting structures, and gives none of the values. r²SCAN relaxed them with quicker settings: a 2×2×2 k-mesh, a smearing of 0.2 eV, coarser grids, larger cores for a host's late metals, and plane waves that fade out around 390 eV. r²SCAN's energies are single points at those structures, on a 6×6×6 mesh (interpolated from a coarser one) with that cutoff at 450 eV and a search for lower electronic and magnetic states, and are extrapolated from a smearing of 0.1 eV to none. PBEsol, RPBE and optB86b-vdW gave single points on the coarse mesh, with spin only where r²SCAN has moments and with those structures stretched to each one's own lattice, and take r²SCAN's correction for the mesh. HSE06 did likewise at r²SCAN's lattice, for r²SCAN's lowest form and highest saddle alone, though a hybrid on so coarse a mesh is unreliable in a conductor. Tantalum has 13 valence electrons.", "search": "The potential found 23 forms and tried 91 paths between them. r²SCAN then made 17 relaxations, screened the saddles that could matter by single points, and made 4 climbing-image elastic bands, from bent starts. No saddle's vibrations were calculated. The search allows one vacancy, within 5.5 Å of the guest, and at most one host atom on a wrong site, so it leaves out clusters of vacancies. This is diffusion through the perfect lattice, while in a real film grain boundaries are often much faster.", "definitions": "The migration barrier is the highest saddle of the lowest path found on which the guest can travel without end, over the defect's lowest form. The pair has to travel as a whole, so the vacancy must also get round the guest, or leave it and come back. A binding energy is positive where the two attract. The activation energies are the highest saddle over the lone guest on its site, with and without the cost of making the vacancy, and hold at low temperature while few guests are paired. But where a vacancy costs less than the binding energy, most guests on these sites are paired in equilibrium, so the one with equilibrium vacancies counts from the pair, and equals the migration barrier. Clusters aren't allowed for. A guest that prefers another sort of site has to pay that difference too. A removed host atom goes to a reservoir at either of two limits. Each is where the host meets that pure element (body-centred cubic Ta; diamond) or, if that comes first, where the other element's vacancies cost nothing. Each method has its own limits, which are named as in r²SCAN. These are outer bounds, which ignore antisites, the host's other compounds and any that the guest would form. A relaxation volume is by how much the defect would swell the crystal at a fixed shape (which the bulk modulus also assumes), and directions are on the conventional cell's three axes.", "known_errors": "Against measurements, the main method's activation energies with equilibrium vacancies, taken at a pure element's chemical potential or midway between the two and not at these records' narrower limits, were 51% off on average (2.25 eV, and at worst 101% too high, for Mo in MoSi₂) for 10 cases in TiC, ZrC, NbC, NiAl, MoSi₂, TiSi₂, CoSi₂ and TiN, and 9 were too high. That misses our mark for the values. The other functionals erred alike. The cell's size and the search's limits explain a part. The rest, which wasn't tested, is probably that real samples are off stoichiometry, and diffuse by clusters of defects or along boundaries. So diffusion in a real film may be many decades faster. The barrier wasn't checked apart from the other terms. In tests, a final mesh 1.6 times as dense moved 9 barriers by 0.01 eV on average (0.4% of their size, and 0.03 eV at most), and 21 vacancies' formation energies by 0.03 eV on average (1.4% of their size, and 0.13 eV at most). Cells of twice the size moved 14 barriers by 0.09 eV on average (3.0% of their size, and 0.39 eV at most), and 12 vacancies' formation energies by 0.07 eV on average (2.3% of their size, and 0.29 eV at most). VASP in our DFT code's place moved 7 barriers by 0.01 eV on average (0.3% of their size, and 0.02 eV at most), and 4 vacancies' formation energies by 0.01 eV on average (0.3% of their size, and 0.02 eV at most). The search can miss a lower path or form. Of 53 routes that a test searched again, twice as hard and with other potentials, 4 ended with a saddle or a resting form over 0.1 eV lower, and 2 with one that much higher, by up to 23% of the barrier. Binding energies are less sure in proportion. The denser mesh moved 7 of them by 0.03 eV on average (9% of their size, and 0.06 eV at most), and the larger cells moved 10 by 0.04 eV (10%, and 0.14 eV at most).", "host": {"name": "Ta₂C", "structure": "anti-CdI₂ type", "space_group": "P-3m1 (164)", "r²SCAN lattice constants, Å": [3.11, 3.11, 4.942], "r²SCAN bulk modulus, GPa": 270, "supercell": "108 sites, at least 11.85 Å from their images", "formation energy, eV per atom": {"r²SCAN": -0.73, "PBEsol": -0.67, "RPBE": -0.66, "optB86b-vdW": -0.66}, "r²SCAN mean Bader charges, e": {"Ta": 1.0, "C": -2.01}, "r²SCAN chemical potentials, in eV from the pure elements'": {"Ta-rich": {"Ta": 0.0, "C": -2.19}, "C-rich": {"Ta": -1.1, "C": 0.0}}}, "values": {"migration barrier, eV": {"r²SCAN": 3.21, "PBEsol": 3.35, "RPBE": 3.13, "optB86b-vdW": 3.13, "HSE06": 3.52}, "vacancy's formation energy, eV": {"against pure Ta": {"r²SCAN": 5.46, "PBEsol": 5.68, "RPBE": 5.16, "optB86b-vdW": 5.49}, "Ta-rich": {"r²SCAN": 5.46, "PBEsol": 5.68, "RPBE": 5.16, "optB86b-vdW": 5.49}, "C-rich": {"r²SCAN": 4.36, "PBEsol": 4.68, "RPBE": 4.17, "optB86b-vdW": 4.5}}, "activation energy with equilibrium vacancies, eV": {"Ta-rich": {"r²SCAN": 8.53, "PBEsol": 8.95, "RPBE": 8.2, "optB86b-vdW": 8.53}, "C-rich": {"r²SCAN": 7.43, "PBEsol": 7.95, "RPBE": 7.21, "optB86b-vdW": 7.54}}, "binding energy of the lowest pair, eV": {"r²SCAN": 0.14, "PBEsol": 0.08, "RPBE": 0.09, "optB86b-vdW": 0.1}, "activation energy at a fixed concentration of vacancies, eV": {"r²SCAN": 3.07, "PBEsol": 3.26, "RPBE": 3.04, "optB86b-vdW": 3.04}, "r²SCAN binding energy of a pair 5.37 Å apart, partly with the quicker settings, eV": 0.05, "the path's highest hop that moves the guest": {"in which": "the guest moves 3.17 Å", "its top over the lowest pair, eV": {"r²SCAN": 3.21, "PBEsol": 3.35, "RPBE": 3.13, "optB86b-vdW": 3.13, "HSE06": 3.52}}, "directions": "That barrier is for travel within the (0 0 1) plane or any equivalent. A vacancy that goes further than 5.5 Å from the guest wasn't tried, and might open more directions at that barrier.", "migration barrier in all three dimensions (an upper bound), eV": {"PBEsol": 5.82, "RPBE": 5.64, "optB86b-vdW": 5.76}}, "rates": {"about": "Each is log₁₀ of a rate in s⁻¹, as ν exp(−E/kT) with that functional's energy. ν is 4 THz, the frequency in a sine-shaped well of the limiting hop's r²SCAN height, length and mass. That leaves out the entropy and the number of equivalent hops, which can add two or more decades, and an error of 0.1 eV is 0.75 decades at 400 °C.", "one pair's passages over the highest saddle": {"100 °C": {"r²SCAN": -30.8, "PBEsol": -32.6, "RPBE": -29.7, "optB86b-vdW": -29.7}, "400 °C": {"r²SCAN": -11.4, "PBEsol": -12.4, "RPBE": -10.8, "optB86b-vdW": -10.9}, "800 °C": {"r²SCAN": -2.5, "PBEsol": -3.1, "RPBE": -2.1, "optB86b-vdW": -2.1}}}, "the lowest form, in r²SCAN": {"form": "The guest is on a site of Ta, 0.07 Å from its centre. Empty site: Ta (3.1 Å from the guest).", "guest's nearest atoms' distances, Å": {"C": [2.12, 2.17, 2.17]}, "guest's moment, μB": 0.0, "relaxation volume, Å³": -4.3, "atoms around the guest (x y z from it, Å)": "C -1.51 -0.87 1.20; C 0.03 1.81 1.20; C 1.59 -0.88 1.20; Ta -1.51 0.92 2.44; Ta 0.04 -1.77 2.44; Ta -1.44 0.94 -2.48; Ta 0.09 -1.71 -2.48; Ta 1.59 0.92 2.44; Ta -3.07 0.03 -0.06; Ta -1.51 -2.68 -0.06; Ta -1.50 2.71 -0.06; Ta 1.59 -2.65 -0.06; Ta 1.59 2.71 -0.07; Ta 3.14 0.02 -0.07"}, "the highest saddle, in r²SCAN": {"on a hop in which": "the guest moves 3.17 Å", "guest's nearest atoms' distances, Å": {"Ta": [2.7, 2.71, 2.71, 2.72, 3.37, 3.38, 3.38, 3.4], "C": [2.89, 2.9, 2.93, 2.94]}, "guest's moment, μB": 0.0, "relaxation volume, Å³": -3.9, "atoms around the guest (x y z from it, Å)": "Ta -2.37 0.44 -1.22; Ta 0.79 2.26 1.26; Ta -0.79 -2.28 -1.22; Ta 2.36 -0.46 1.26; C -0.80 1.33 -2.44; C 0.76 -1.37 -2.44; C -0.76 1.35 2.49; C 0.80 -1.35 2.49; Ta -0.76 3.05 -1.20; Ta -2.27 2.17 1.24; Ta 2.27 -2.20 -1.20; Ta 0.76 -3.07 1.24"}, "path": {"about": "Energies here are r²SCAN's with the quicker settings, over form A, which is the lowest with the final ones. These hops can be repeated without end, and each round advances the guest by 1.56 Å along [1 0 0] on average.", "forms": {"A": {"energy, eV": 0.0, "form": "The guest is on a site of Ta, 0.07 Å from its centre. Empty site: Ta (3.1 Å from the guest)."}, "B": {"energy, eV": 0.05, "form": "The guest is on a site of Ta, 0.09 Å from its centre. Empty site: Ta (3.1 Å from the guest)."}, "C": {"energy, eV": 0.06, "form": "The guest is on a site of Ta, 0.04 Å from its centre. Empty site: Ta (4.3 Å from the guest)."}}, "hops": [{"from": "A", "to": "B", "in which": "an atom of Ta moves 2.99 Å", "top, eV": 3.04}, {"from": "B", "to": "C", "in which": "an atom of Ta moves 3.03 Å", "top, eV": 3.24}, {"from": "C", "to": "B", "in which": "an atom of Ta moves 3.03 Å", "top, eV": 3.24}, {"from": "B", "to": "A", "in which": "an atom of Ta moves 2.99 Å", "top, eV": 3.04}, {"from": "A", "to": "A", "in which": "the guest moves 3.17 Å", "top, eV": 3.27}]}, "run_times": ["r²SCAN relaxation of the perfect supercell, in our DFT code (108 atoms): 64 s on 16 vCPUs (AMD EPYC).", "r²SCAN single points at the full cutoff, on the fine mesh with a search for lower electronic states, and on the coarse mesh, in our DFT code, 8 runs (107 to 108 atoms): 574 to 1,339 s each on 16 vCPUs (AMD EPYC).", "single points in PBEsol, RPBE, optB86b-vdW, in our DFT code, 4 runs (107 to 108 atoms): 95 to 804 s each on 8 vCPUs (AMD EPYC).", "relaxations of a reference crystal or molecule in each functional, in our DFT code, 8 runs (1 to 8 atoms): 5 to 25 s each on 8 vCPUs (AMD EPYC).", "a search for forms and paths with the learned potential PET-OMat-S 1.0, which only proposes structures (107 atoms): 1,395 s on 8 vCPUs (AMD EPYC).", "a stretch of the search for the lowest path, which is many r²SCAN relaxations and elastic bands, in our DFT code, 2 runs (107 atoms): 714 to 3,303 s each on 16 vCPUs (AMD EPYC, Intel Xeon).", "r²SCAN single points at the full cutoff, on the fine mesh with a search for lower electronic states, and on the coarse mesh, in our DFT code (107 atoms): 601 s on 32 vCPUs (AMD EPYC).", "single points in HSE06, in our DFT code (107 atoms): 47 s on one H200.", "a search for single sites' forms with the learned potential PET-OMat-S 1.0, which only proposes structures, 2 runs (107 to 108 atoms): 54 to 214 s each on 4 vCPUs (AMD EPYC, Intel Xeon).", "r²SCAN relaxations of one site, in our DFT code, 2 runs (107 to 108 atoms): 220 to 277 s each on 8 vCPUs (AMD EPYC)."]}